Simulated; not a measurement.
{"formula": "CaAgAs", "space_group": "P4/nmm", "property": "effective masses", "method": {"name": "r²SCAN without spin–orbit coupling or phonons, as the bare bands' conductivity masses, averaged over each edge's carriers at 300 K", "program": "The DFT code and BoltzTraP2 26.3.1", "known_error": "In our tests against HSE06 with spin–orbit coupling, r²SCAN's mean masses were 8% off for the electrons of 12 semiconductors and 13% off for the holes of nine, which were mostly too light."}, "notes": ["A carrier's mass is the harmonic mean over directions.", "The distance to the next band is the least at one k-point, among the states within 0.1 eV of the edge.", "Spin–orbit coupling splits a degenerate valence top, and can make the holes' density-of-states mass lighter."], "caution": "The crystal's structure or ground state is in some doubt; see the notes after the results.", "structure": {"origin_choice": 2, "cell": {"a": 4.26, "c": 7.242}, "sites": [["Ca", "2c", 0.25, 0.25, 0.3286], ["Ag", "2a", 0.75, 0.25, 0], ["As", "2c", 0.25, 0.25, 0.7445]], "relaxed_in": "r²SCAN", "starting_structure": "a calculated one from the Alexandria database"}, "values": {"electron_mass_mₑ": 0.071, "electron_masses_by_direction_mₑ": {"in the ab plane": 0.056, "along c": 0.16}, "electron_density_of_states_mass_mₑ": 0.064, "effective_density_of_conduction_states_at_300_K_per_cm3": 4.1e+17, "conduction_bottom_at": "Γ", "distance_to_the_next_conduction_band_eV": 0.59, "hole_mass_mₑ": 0.25, "hole_masses_by_direction_mₑ": {"in the ab plane": 0.19, "along c": 0.76}, "hole_density_of_states_mass_mₑ": 0.52, "effective_density_of_valence_states_at_300_K_per_cm3": 9.3e+18, "valence_top_at": "Γ", "distance_to_the_next_valence_band_eV": 0.0}, "ground_state": {"method": "r²SCAN", "program": "dft", "energy_above_hull_meV_per_atom": 51, "magnetic_order": "none"}, "notes_on_the_results": {"notes": ["Two bands meet at the valence top, to within 5 meV.", "The remaining notes are on the crystal's structure and ground state.", "The crystal lies 51 meV per atom above another structure of this formula, a measured one (COD 7209305) in space group P-62m.", "In r²SCAN, a gap as narrow as this crystal's is often half the real one, or less."]}, "run_times": {"this_property": ["r²SCAN single point with band energies, 4 runs (6 atoms, 150 k-points): from 6 s (bands at 50 k-points) to 11 s (bands at 251 k-points) on 4 vCPUs (AMD EPYC), summing to 32 s.", "r²SCAN single point with band energies, 2 runs (6 atoms, 150 k-points, bands at 320 k-points): 7 to 8 s each on 16 vCPUs (AMD EPYC).", "BoltzTraP2, band interpolation and Boltzmann transport (6 atoms, 4 bands, 583 irreducible k-points): 22 s on 4 vCPUs (AMD EPYC).", "Together these used 7.6 vCPU-minutes."]}}